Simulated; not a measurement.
{"formula": "YIrC", "space_group": "P4_2/mmc", "property": "optical response and colour of a metal", "method": {"name": "r²SCAN", "program": "dft", "known_error": "In our tests on 21 metals, its reflectance near 633 nm missed the measured one by 4 percentage points in the median, but by 19 to 28 in copper, TiN and AuAl₂, and in an earlier test by 38 in VN."}, "notes": ["The spectrum is that of independent particles, without local fields or spin–orbit coupling. The free electrons' damping isn't calculated, but taken as 0.1 eV. The transitions between bands are smeared by 0.1 eV, and their lifetimes, which would smooth peaks and dips, are left out.", "A reflectance is a flat surface's at normal incidence, and the colour is that of its mirror reflection in daylight. They and ε are means over polarisations. The film is free-standing and has that mean ε, and the sunlight is AM1.5G. The sphere is far smaller than the wavelength, and a value for a range is a mean over photon energy.", "These are the figures of the magnetic order that is given, and can change much with that order. The plasma energy and colour can be far off if the moments are false.", "The lowest plasmon is taken as the first energy at which ε₁ rises through zero with an ε₂ under 2, or under 5 if that zero is sharp. The strongest peak of energy loss can lie far higher. Over 8 eV ε₁ often grazes zero, so the plasmon can be many eV wide, and another zero could have counted. Its energy hasn't been tested against measurement."], "caution": "The crystal's structure or ground state is in some doubt; see the notes after the results.", "values": {"unscreened_plasma_energy_of_free_electrons_eV": 4.94, "least_unscreened_plasma_energy_over_polarisations_eV": 2.88, "polarisation_of_plasmon_and_onset": "across c", "lowest_plasmon_eV": 16.62, "interband_onset_eV": null, "reflectance_percent": {"450 nm": 44, "550 nm": 51, "633 nm": 50, "650 nm": 51}, "permittivity_at_633_nm": {"ε1": -1.3, "ε2": 16}, "interband_ε2": {"0.5 eV": 34, "0.75 eV": 22, "1 eV": 18, "1.25 eV": 15, "1.5 eV": 14, "2 eV": 15, "3 eV": 8.7, "5 eV": 6.0}, "plasmonic_quality_−ε1/ε2_at_633_nm": 0.08, "colour_CIELAB": {"L*": 76, "a*": -4, "b*": 7, "C*": 8}, "sunlight_absorbed_by_an_opaque_piece_percent": 45, "daylight_through_a_10_nm_film_percent": 33, "width_of_hyperbolic_range_eV": 0.0, "absorption_of_a_small_sphere_in_water_um2_per_um3": {"400 to 700 nm": 21, "700 to 1350 nm": 7.8}, "mean_interband_ε2_from_800_to_2500_nm": 19}, "structure": {"cell": {"a": 3.824, "c": 6.79}, "sites": [["Y", "2e", 0, 0, 0.25], ["Ir", "2b", 0.5, 0.5, 0], ["C", "2c", 0, 0.5, 0]], "relaxed_in": "r²SCAN", "starting_structure": "a guess, made by putting other elements into another crystal's structure, and relaxing or resizing it with learned potentials"}, "ground_state": {"method": "r²SCAN", "program": "dft", "energy_above_hull_meV_per_atom": 21, "magnetic_order": "ferromagnetic", "kind_of_order_is_decided_in_this_method": false}, "notes_on_the_results": {"notes": ["The free electrons' plasma energy is 4.94 eV (5.7 across c and 2.9 along c). The plasmon is given for light polarised across c, where the crystal conducts best. That polarisation's ε₁ first rises through zero at 1.55 eV, but with an ε₂ of 16 that is too damped to count as a plasmon. The lowest zero that is sharp, or has little loss, is the plasmon at 16.62 eV.", "For light polarised across c, the ε₂ of the transitions between bands is already over 1 at 0.3 eV, the lowest energy that is looked at, so no onset is given. A clear window, in which it stays under 1 just above the plasmon, is looked for only where the plasmon lies under 5 eV.", "At 633 nm, by axis, ε is −3.4 + 18i across c and 2.9 + 10i along c. Depending on the polarisation, it reflects 56% across c and 39% along c, a contrast of 18 points by the unrounded values.", "The absorption of a small sphere of it in water has no strong, clear peak between 0.5 and 5 eV, but rises to 51 μm² per μm³ by 5 eV. The sphere's plasmon needs ε₁ near −3.5 and a small ε₂.", "From 1.72 eV to 3.04 eV, ε₁ is negative for one polarisation and positive for another, and that is the widest of several such stretches. But to count as hyperbolic it has to be larger in size than ε₂ in both, and no such range is 0.05 eV wide. Within that stretch it comes nearest at 2.36 eV, where ε is −6.6 + 11i across c and 6.7 + 10i along c.", "The remaining notes are on the crystal's structure and ground state.", "The magnetic order is undecided, since the lowest states are too close to rank with confidence. DFT often gives a metal weak moments that the real one lacks, so this one's may not be real."]}, "run_times": {"this_property": ["r²SCAN single point with independent-particle optics (6 atoms, 810 k-points, 405-point k-mesh for the optics, 85 bands, k·p interpolation between the k-points, spin-polarised): 53 s on 4 vCPUs (AMD EPYC)."]}}